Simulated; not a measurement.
{"material": "amorphous Si₀.₇La₀.₃O₁.₈₅ on GaN", "family": "amorphous insulators on GaN and silicon carbide", "design": {"channel": "GaN", "host": "Si", "guest": "La", "share": 0.3, "nitrogen": 0}, "what": "one periodic stack of amorphous Si₀.₇La₀.₃O₁.₈₅ and GaN(0001), with two interfaces", "formula": "Ga120La12H18N120O83Si28", "method": "Quenched from the melt with the learned potential PET-MAD, and partly relaxed in r²SCAN with the channel's inner planes held. The barriers use this stack's line-up, HSE06 edges for the channel, and dielectric-dependent PBE0 edges for the vibrating glass. The channel is two mirrored halves, whose backs are capped with hydrogen and face each other across a gap.", "check_against_measurements": {"summary": "Barriers for holes were compared with 18 photoemission values from three groups, mostly of simple oxides on GaN. A change of insulator within one group's values was 0.63 eV off, against 1.03 eV for predicting no change, but among the metal oxides alone it was hardly better than predicting no change. Barriers for electrons failed the same check (1.6 eV off, no better than no change), and oxynitrides, the interface's own dipole and the other properties are unchecked.", "properties": {"barrier for holes": {"bar": "missed, with an error in a change of 0.63 eV, where 0.5 was allowed and predicting no change gives 1.03", "least_change_taken_as_resolved": "0.65 eV"}}, "failed": {"barrier for electrons": "an error in a change of 1.63 eV, against a bar of 0.50 and 1.60 for predicting no change"}}, "known_limit": "Against 12 measured cases on GaN and SiC, ten of this method's conduction edges were within about 0.8 eV, as often high as low. MgO's was about 3 eV too low, and that of an oxide of Al and Ti 1.5 eV too high. So a change in the barrier for electrons between insulators was no better than predicting none.", "caveats": ["By our own rule, a cell is partly crystallised if its cations' strongest Bragg peak is over half a perfect crystal's. Glassy ones have 0.15 to 0.4 of it, and some lie between.", "The hybrid's gaps of these glasses can miss those of real films by about 2 eV either way. Silica's is 9.9 eV against a measured 8.9 (Afanas'ev and Stesmans, 2000), and MgO's barriers on GaN are 2.3 eV for holes and 0.1 for electrons, against a measured 1.2 and 2.8 (Supardan and colleagues, 2019)."], "against_photoemission": "This very pair wasn't compared. In the check's SiO₂ on GaN, the barrier for holes is within 0.1 eV of the median of 2 series of measurements (whose values span 1.2 eV). This design may miss by another amount.", "quench_ps": 13.8, "partly_crystallised": false, "strongest_bragg_peak_of_the_cations": 0.24, "barriers_ev": {"electrons": 3.477, "holes": 1.272}, "r2scan_gap_at_one_k_point_ev": 2.166, "largest_force_left_ev_angstrom": 0.064, "structure_from_learned_potential": {"lattice_angstrom": [[9.567, 5.524, 0.0], [-9.567, 5.524, 0.0], [0.0, 0.0, 47.824]], "sites_fractional": [["Ga", 0.0069, 0.5021, 0.584], ["Ga", 0.1666, 0.8332, 0.584], ["Ga", 0.0035, 0.004, 0.5864], ["Ga", 0.1622, 0.3276, 0.5899], ["Ga", 0.3376, 0.6656, 0.5809], ["Ga", 0.3304, 0.1624, 0.5863], ["Ga", 0.5134, 0.4932, 0.5855], ["Ga", 0.6778, 0.839, 0.5904], ["Ga", 0.4946, 0.9961, 0.5877], ["Ga", 0.6617, 0.3377, 0.5853], ["Ga", 0.839, 0.668, 0.5839], ["Ga", 0.8325, 0.1805, 0.5878], ["N", 0.1732, 0.6676, 0.5713], ["N", 0.3338, 0.9994, 0.5723], ["N", 0.1676, 0.1674, 0.5733], ["N", 0.3396, 0.4963, 0.5766], ["N", 0.5084, 0.8332, 0.5747], ["N", 0.4925, 0.3248, 0.5705], ["N", 0.6695, 0.6702, 0.574], ["N", 0.8343, 0.0091, 0.5752], ["N", 0.6585, 0.1659, 0.5739], ["N", 0.8356, 0.4995, 0.5726], ["N", 0.0007, 0.8348, 0.5718], ["N", 0.0032, 0.3335, 0.5724], ["Ga", 0.1664, 0.6668, 0.5308], ["Ga", 0.3342, 0.001, 0.5321], ["Ga", 0.1669, 0.1668, 0.5327], ["Ga", 0.3331, 0.4969, 0.5326], ["Ga", 0.5033, 0.8353, 0.5324], ["Ga", 0.4986, 0.3314, 0.531], ["Ga", 0.6667, 0.6681, 0.5325], ["Ga", 0.8335, 0.0018, 0.5335], ["Ga", 0.6656, 0.1664, 0.5328], ["Ga", 0.8333, 0.4995, 0.5317], ["Ga", 0.0003, 0.8342, 0.5315], ["Ga", 0.0003, 0.3321, 0.5323], ["N", 0.0, 0.5, 0.519], ["N", 0.1667, 0.8333, 0.519], ["N", 0.0, 0.0, 0.519], ["N", 0.1667, 0.3333, 0.519], ["N", 0.3333, 0.6667, 0.519], ["N", 0.3333, 0.1667, 0.519], ["N", 0.5, 0.5, 0.519], ["N", 0.6667, 0.8333, 0.519], ["N", 0.5, 0.0, 0.519], ["N", 0.6667, 0.3333, 0.519], ["N", 0.8333, 0.6667, 0.519], ["N", 0.8333, 0.1667, 0.519], ["Ga", 0.0, 0.5, 0.4781], ["Ga", 0.1667, 0.8333, 0.4781], ["Ga", 0.0, 0.0, 0.4781], ["Ga", 0.1667, 0.3333, 0.4781], ["Ga", 0.3333, 0.6667, 0.4781], ["Ga", 0.3333, 0.1667, 0.4781], ["Ga", 0.5, 0.5, 0.4781], ["Ga", 0.6667, 0.8333, 0.4781], ["Ga", 0.5, 0.0, 0.4781], ["Ga", 0.6667, 0.3333, 0.4781], ["Ga", 0.8333, 0.6667, 0.4781], ["Ga", 0.8333, 0.1667, 0.4781], ["N", 0.1667, 0.6667, 0.4647], ["N", 0.3333, 1.0, 0.4647], ["N", 0.1667, 0.1667, 0.4647], ["N", 0.3333, 0.5, 0.4647], ["N", 0.5, 0.8333, 0.4647], ["N", 0.5, 0.3333, 0.4647], ["N", 0.6667, 0.6667, 0.4647], ["N", 0.8333, 1.0, 0.4647], ["N", 0.6667, 0.1667, 0.4647], ["N", 0.8333, 0.5, 0.4647], ["N", 0.0, 0.8333, 0.4647], ["N", 1.0, 0.3333, 0.4647], ["Ga", 0.1667, 0.6667, 0.4238], ["Ga", 0.3333, 1.0, 0.4238], ["Ga", 0.1667, 0.1667, 0.4238], ["Ga", 0.3333, 0.5, 0.4238], ["Ga", 0.5, 0.8333, 0.4238], ["Ga", 0.5, 0.3333, 0.4238], ["Ga", 0.6667, 0.6667, 0.4238], ["Ga", 0.8333, 1.0, 0.4238], ["Ga", 0.6667, 0.1667, 0.4238], ["Ga", 0.8333, 0.5, 0.4238], ["Ga", 0.0, 0.8333, 0.4238], ["Ga", 1.0, 0.3333, 0.4238], ["N", 0.0, 0.5, 0.4104], ["N", 0.1667, 0.8333, 0.4104], ["N", 0.0, 0.0, 0.4104], ["N", 0.1667, 0.3333, 0.4104], ["N", 0.3333, 0.6667, 0.4104], ["N", 0.3333, 0.1667, 0.4104], ["N", 0.5, 0.5, 0.4104], ["N", 0.6667, 0.8333, 0.4104], ["N", 0.5, 0.0, 0.4104], ["N", 0.6667, 0.3333, 0.4104], ["N", 0.8333, 0.6667, 0.4104], ["N", 0.8333, 0.1667, 0.4104], ["Ga", 0.0, 0.5, 0.3695], ["Ga", 0.1667, 0.8333, 0.3695], ["Ga", 0.0, 0.0, 0.3695], ["Ga", 0.1667, 0.3333, 0.3695], ["Ga", 0.3333, 0.6667, 0.3695], ["Ga", 0.3333, 0.1667, 0.3695], ["Ga", 0.5, 0.5, 0.3695], ["Ga", 0.6667, 0.8333, 0.3695], ["Ga", 0.5, 0.0, 0.3695], ["Ga", 0.6667, 0.3333, 0.3695], ["Ga", 0.8333, 0.6667, 0.3695], ["Ga", 0.8333, 0.1667, 0.3695], ["N", 0.1667, 0.6667, 0.3561], ["N", 0.3333, 1.0, 0.3561], ["N", 0.1667, 0.1667, 0.3561], ["N", 0.3333, 0.5, 0.3561], ["N", 0.5, 0.8333, 0.3561], ["N", 0.5, 0.3333, 0.3561], ["N", 0.6667, 0.6667, 0.3561], ["N", 0.8333, 1.0, 0.3561], ["N", 0.6667, 0.1667, 0.3561], ["N", 0.8333, 0.5, 0.3561], ["N", 0.0, 0.8333, 0.3561], ["N", 1.0, 0.3333, 0.3561], ["H", 0.3333, 1.0, 0.3347], ["H", 0.1667, 0.1667, 0.3347], ["H", 0.3333, 0.5, 0.3347], ["H", 0.5, 0.8333, 0.3347], ["H", 0.6667, 0.6667, 0.3347], ["H", 0.6667, 0.1667, 0.3347], ["H", 0.8333, 0.5, 0.3347], ["H", 0.0, 0.8333, 0.3347], ["H", 1.0, 0.3333, 0.3347], ["Ga", 0.993, 0.5001, 0.9969], ["Ga", 0.1653, 0.8341, 0.9997], ["Ga", 0.9992, 0.0007, 0.0009], ["Ga", 0.1688, 0.3346, 0.0001], ["Ga", 0.334, 0.6647, 0.0011], ["Ga", 0.3324, 0.1657, 0.0003], ["Ga", 0.501, 0.499, 0.0034], ["Ga", 0.6654, 0.8319, 0.0011], ["Ga", 0.5006, 0.9994, 0.0], ["Ga", 0.6672, 0.3338, 0.0009], ["Ga", 0.8325, 0.6671, 0.0007], ["Ga", 0.8319, 0.1648, 0.9998], ["N", 0.1635, 0.6647, 0.0112], ["N", 0.3338, 0.9992, 0.0131], ["N", 0.1675, 0.1686, 0.0137], ["N", 0.332, 0.499, 0.015], ["N", 0.4969, 0.8314, 0.0141], ["N", 0.4984, 0.3291, 0.0139], ["N", 0.6668, 0.6673, 0.0142], ["N", 0.8344, 0.0004, 0.014], ["N", 0.6672, 0.1674, 0.0136], ["N", 0.8332, 0.4999, 0.0142], ["N", 0.9997, 0.8338, 0.0136], ["N", 0.9995, 0.3355, 0.0111], ["Ga", 0.1656, 0.666, 0.0535], ["Ga", 0.3338, 0.9998, 0.0541], ["Ga", 0.1671, 0.1672, 0.0544], ["Ga", 0.3327, 0.4998, 0.0551], ["Ga", 0.4996, 0.8332, 0.0545], ["Ga", 0.4998, 0.332, 0.0548], ["Ga", 0.6674, 0.6674, 0.0548], ["Ga", 0.8338, 0.0003, 0.0545], ["Ga", 0.6669, 0.1667, 0.0543], ["Ga", 0.8339, 0.5, 0.0544], ["Ga", 1.0, 0.8334, 0.0543], ["Ga", 0.9998, 0.3341, 0.0533], ["N", 0.0, 0.5, 0.0677], ["N", 0.1667, 0.8333, 0.0677], ["N", 0.0, 0.0, 0.0677], ["N", 0.1667, 0.3333, 0.0677], ["N", 0.3333, 0.6667, 0.0677], ["N", 0.3333, 0.1667, 0.0677], ["N", 0.5, 0.5, 0.0677], ["N", 0.6667, 0.8333, 0.0677], ["N", 0.5, 0.0, 0.0677], ["N", 0.6667, 0.3333, 0.0677], ["N", 0.8333, 0.6667, 0.0677], ["N", 0.8333, 0.1667, 0.0677], ["Ga", 0.0, 0.5, 0.1086], ["Ga", 0.1667, 0.8333, 0.1086], ["Ga", 0.0, 0.0, 0.1086], ["Ga", 0.1667, 0.3333, 0.1086], ["Ga", 0.3333, 0.6667, 0.1086], ["Ga", 0.3333, 0.1667, 0.1086], ["Ga", 0.5, 0.5, 0.1086], ["Ga", 0.6667, 0.8333, 0.1086], ["Ga", 0.5, 0.0, 0.1086], ["Ga", 0.6667, 0.3333, 0.1086], ["Ga", 0.8333, 0.6667, 0.1086], ["Ga", 0.8333, 0.1667, 0.1086], ["N", 0.1667, 0.6667, 0.122], ["N", 0.3333, 1.0, 0.122], ["N", 0.1667, 0.1667, 0.122], ["N", 0.3333, 0.5, 0.122], ["N", 0.5, 0.8333, 0.122], ["N", 0.5, 0.3333, 0.122], ["N", 0.6667, 0.6667, 0.122], ["N", 0.8333, 1.0, 0.122], ["N", 0.6667, 0.1667, 0.122], ["N", 0.8333, 0.5, 0.122], ["N", 0.0, 0.8333, 0.122], ["N", 1.0, 0.3333, 0.122], ["Ga", 0.1667, 0.6667, 0.1629], ["Ga", 0.3333, 1.0, 0.1629], ["Ga", 0.1667, 0.1667, 0.1629], ["Ga", 0.3333, 0.5, 0.1629], ["Ga", 0.5, 0.8333, 0.1629], ["Ga", 0.5, 0.3333, 0.1629], ["Ga", 0.6667, 0.6667, 0.1629], ["Ga", 0.8333, 1.0, 0.1629], ["Ga", 0.6667, 0.1667, 0.1629], ["Ga", 0.8333, 0.5, 0.1629], ["Ga", 0.0, 0.8333, 0.1629], ["Ga", 1.0, 0.3333, 0.1629], ["N", 0.0, 0.5, 0.1763], ["N", 0.1667, 0.8333, 0.1763], ["N", 0.0, 0.0, 0.1763], ["N", 0.1667, 0.3333, 0.1763], ["N", 0.3333, 0.6667, 0.1763], ["N", 0.3333, 0.1667, 0.1763], ["N", 0.5, 0.5, 0.1763], ["N", 0.6667, 0.8333, 0.1763], ["N", 0.5, 0.0, 0.1763], ["N", 0.6667, 0.3333, 0.1763], ["N", 0.8333, 0.6667, 0.1763], ["N", 0.8333, 0.1667, 0.1763], ["Ga", 0.0, 0.5, 0.2172], ["Ga", 0.1667, 0.8333, 0.2172], ["Ga", 0.0, 0.0, 0.2172], ["Ga", 0.1667, 0.3333, 0.2172], ["Ga", 0.3333, 0.6667, 0.2172], ["Ga", 0.3333, 0.1667, 0.2172], ["Ga", 0.5, 0.5, 0.2172], ["Ga", 0.6667, 0.8333, 0.2172], ["Ga", 0.5, 0.0, 0.2172], ["Ga", 0.6667, 0.3333, 0.2172], ["Ga", 0.8333, 0.6667, 0.2172], ["Ga", 0.8333, 0.1667, 0.2172], ["N", 0.1667, 0.6667, 0.2306], ["N", 0.3333, 1.0, 0.2306], ["N", 0.1667, 0.1667, 0.2306], ["N", 0.3333, 0.5, 0.2306], ["N", 0.5, 0.8333, 0.2306], ["N", 0.5, 0.3333, 0.2306], ["N", 0.6667, 0.6667, 0.2306], ["N", 0.8333, 1.0, 0.2306], ["N", 0.6667, 0.1667, 0.2306], ["N", 0.8333, 0.5, 0.2306], ["N", 0.0, 0.8333, 0.2306], ["N", 1.0, 0.3333, 0.2306], ["H", 0.3333, 1.0, 0.2519], ["H", 0.1667, 0.1667, 0.2519], ["H", 0.3333, 0.5, 0.2519], ["H", 0.5, 0.8333, 0.2519], ["H", 0.6667, 0.6667, 0.2519], ["H", 0.6667, 0.1667, 0.2519], ["H", 0.8333, 0.5, 0.2519], ["H", 0.0, 0.8333, 0.2519], ["H", 1.0, 0.3333, 0.2519], ["O", 0.9165, 0.5314, 0.8514], ["Si", 0.3953, 0.018, 0.8133], ["O", 0.045, 0.2039, 0.8353], ["Si", 0.3254, 0.6592, 0.6811], ["O", 0.4736, 0.4821, 0.9656], ["O", 0.9532, 0.3544, 0.6682], ["O", 0.5679, 0.7691, 0.8258], ["O", 0.839, 0.6857, 0.6242], ["O", 0.1696, 0.8621, 0.9608], ["O", 0.9964, 0.3202, 0.7212], ["Si", 0.9606, 0.9283, 0.697], ["O", 0.3303, 0.6301, 0.9622], ["O", 0.0677, 0.9238, 0.8638], ["O", 0.8009, 0.6223, 0.7628], ["O", 0.2245, 0.2675, 0.9026], ["O", 0.3051, 0.9741, 0.6628], ["Si", 0.1943, 0.935, 0.7684], ["O", 0.8052, 0.4583, 0.6521], ["O", 0.1348, 0.3023, 0.6268], ["O", 0.2131, 0.6388, 0.7049], ["O", 0.2322, 0.2192, 0.7926], ["Si", 0.8454, 0.502, 0.7682], ["Si", 0.1651, 0.0016, 0.9508], ["O", 0.8152, 0.1347, 0.9612], ["Si", 0.7049, 0.8458, 0.8451], ["O", 0.4069, 0.0866, 0.8436], ["Si", 0.8111, 0.5084, 0.9491], ["La", 0.8461, 0.6451, 0.8754], ["Si", 0.666, 0.9921, 0.9519], ["La", 0.0303, 0.9987, 0.8212], ["O", 0.3451, 0.1741, 0.6242], ["O", 0.6846, 0.1893, 0.703], ["Si", 0.0028, 0.2575, 0.7512], ["O", 0.1972, 0.3571, 0.9609], ["La", 0.6498, 0.1336, 0.7573], ["O", 0.2974, 0.9326, 0.888], ["La", 0.8945, 0.4489, 0.7071], ["O", 0.5583, 0.8751, 0.7763], ["O", 0.9076, 0.0363, 0.6887], ["O", 0.807, 0.7837, 0.8401], ["O", 0.9959, 0.5624, 0.7527], ["O", 0.536, 0.2077, 0.6625], ["Si", 0.8691, 0.8414, 0.6378], ["Si", 0.8718, 0.786, 0.7558], ["O", 0.168, 0.3676, 0.763], ["O", 0.127, 0.0128, 0.7033], ["O", 0.4214, 0.7766, 0.9068], ["O", 0.5319, 0.0031, 0.9623], ["La", 0.2278, 0.6235, 0.7524], ["O", 0.6239, 0.4439, 0.6142], ["O", 0.7444, 0.3711, 0.749], ["O", 0.4, 0.8739, 0.8174], ["O", 0.0189, 0.5079, 0.6214], ["O", 0.6666, 0.8554, 0.9637], ["Si", 0.4678, 0.7875, 0.8041], ["La", 0.2049, 0.6804, 0.9233], ["O", 0.8027, 0.2418, 0.6225], ["Si", 0.8988, 0.3867, 0.6397], ["O", 0.0773, 0.4844, 0.815], ["O", 0.0376, 0.1274, 0.7497], ["O", 0.7961, 0.0108, 0.8361], ["La", 0.0079, 0.1935, 0.9228], ["Si", 0.4452, 0.0584, 0.8749], ["O", 0.6399, 0.5782, 0.662], ["O", 0.5325, 0.6726, 0.7404], ["O", 0.9039, 0.1693, 0.8821], ["Si", 0.2041, 0.2224, 0.7596], ["O", 0.8236, 0.6477, 0.963], ["Si", 0.7196, 0.5338, 0.641], ["O", 0.3159, 0.2116, 0.6791], ["La", 0.118, 0.2775, 0.6718], ["La", 0.6752, 0.9866, 0.6812], ["O", 0.0221, 0.868, 0.7722], ["Si", 0.3468, 0.4974, 0.9522], ["Si", 0.5683, 0.89, 0.8944], ["O", 0.9088, 0.8241, 0.6696], ["O", 0.2533, 0.8443, 0.7558], ["Si", 0.283, 0.1383, 0.7139], ["O", 0.1435, 0.0038, 0.9173], ["O", 0.8346, 0.4608, 0.8006], ["O", 0.6532, 0.8257, 0.8775], ["O", 0.8864, 0.8136, 0.7223], ["O", 0.9585, 0.5074, 0.9576], ["O", 0.3232, 0.4753, 0.8638], ["O", 0.501, 0.1947, 0.8937], ["Si", 0.5721, 0.2388, 0.6959], ["O", 0.5043, 0.1189, 0.7912], ["O", 0.1463, 0.4555, 0.9069], ["Si", 0.1402, 0.9069, 0.8912], ["O", 0.0354, 0.0177, 0.9627], ["O", 0.6781, 0.9909, 0.9183], ["O", 0.8441, 0.2744, 0.836], ["O", 0.7277, 0.8494, 0.6294], ["O", 0.3549, 0.6358, 0.7935], ["O", 0.4919, 0.7663, 0.687], ["Si", 0.27, 0.428, 0.8947], ["Si", 0.3046, 0.8624, 0.6402], ["O", 0.243, 0.0799, 0.7505], ["O", 0.4316, 0.1355, 0.7147], ["O", 0.314, 0.1411, 0.9606], ["O", 0.2961, 0.2846, 0.7285], ["O", 0.6341, 0.4007, 0.7025], ["O", 0.3152, 0.5058, 0.6778], ["O", 0.5488, 0.9942, 0.8728], ["O", 0.0004, 0.9728, 0.6239], ["O", 0.8747, 0.2171, 0.7714], ["O", 0.6754, 0.9519, 0.7291], ["La", 0.2389, 0.4182, 0.8188], ["O", 0.6753, 0.3638, 0.9626], ["Si", 0.8955, 0.1721, 0.8488], ["Si", 0.9238, 0.4392, 0.8259], ["Si", 0.6327, 0.8278, 0.7517], ["O", 0.396, 0.5071, 0.9195], ["O", 0.0508, 0.7445, 0.9013], ["O", 0.4584, 0.9453, 0.6247], ["Si", 0.37, 0.1396, 0.6551], ["La", 0.515, 0.5304, 0.7025], ["O", 0.1714, 0.8201, 0.621], ["La", 0.4885, 0.3232, 0.9269], ["O", 0.7727, 0.8431, 0.7676], ["O", 0.7568, 0.4969, 0.917], ["O", 0.289, 0.7196, 0.653], ["O", 0.2337, 0.9691, 0.8019]]}, "structure_after_r2scan": {"lattice_angstrom": [[9.567, 5.524, 0.0], [-9.567, 5.524, 0.0], [0.0, 0.0, 47.824]], "sites_fractional": [["Ga", 0.0059, 0.5041, 0.5852], ["Ga", 0.1647, 0.8332, 0.5844], ["Ga", 0.0035, 0.0056, 0.5866], ["Ga", 0.1599, 0.3264, 0.59], ["Ga", 0.3367, 0.6641, 0.5817], ["Ga", 0.3315, 0.1635, 0.5864], ["Ga", 0.5143, 0.4913, 0.5864], ["Ga", 0.6763, 0.8395, 0.5901], ["Ga", 0.4909, 0.9932, 0.5876], ["Ga", 0.6685, 0.3335, 0.5886], ["Ga", 0.8369, 0.6685, 0.5845], ["Ga", 0.8281, 0.1819, 0.5861], ["N", 0.1727, 0.6673, 0.5717], ["N", 0.3314, 0.9985, 0.5722], ["N", 0.1679, 0.168, 0.5732], ["N", 0.3389, 0.4948, 0.5767], ["N", 0.5063, 0.8316, 0.5746], ["N", 0.4982, 0.3239, 0.5716], ["N", 0.6682, 0.6702, 0.574], ["N", 0.8341, 0.0102, 0.575], ["N", 0.6535, 0.1588, 0.5726], ["N", 0.8346, 0.5007, 0.5731], ["N", 0.9991, 0.835, 0.572], ["N", 0.0011, 0.3354, 0.5726], ["Ga", 0.1663, 0.6667, 0.5313], ["Ga", 0.334, 0.001, 0.5322], ["Ga", 0.167, 0.1668, 0.5328], ["Ga", 0.3335, 0.4968, 0.5331], ["Ga", 0.503, 0.8352, 0.5327], ["Ga", 0.4998, 0.3311, 0.532], ["Ga", 0.6666, 0.6678, 0.5328], ["Ga", 0.8335, 0.0019, 0.5335], ["Ga", 0.6644, 0.1658, 0.5325], ["Ga", 0.8326, 0.4993, 0.5324], ["Ga", 0.9999, 0.834, 0.5318], ["Ga", 0.0003, 0.333, 0.5324], ["N", 0.0, 0.5, 0.519], ["N", 0.1667, 0.8333, 0.519], ["N", 0.0, 0.0, 0.519], ["N", 0.1667, 0.3333, 0.519], ["N", 0.3333, 0.6667, 0.519], ["N", 0.3333, 0.1667, 0.519], ["N", 0.5, 0.5, 0.519], ["N", 0.6667, 0.8333, 0.519], ["N", 0.5, 0.0, 0.519], ["N", 0.6667, 0.3333, 0.519], ["N", 0.8333, 0.6667, 0.519], ["N", 0.8333, 0.1667, 0.519], ["Ga", 0.0, 0.5, 0.4781], ["Ga", 0.1667, 0.8333, 0.4781], ["Ga", 0.0, 0.0, 0.4781], ["Ga", 0.1667, 0.3333, 0.4781], ["Ga", 0.3333, 0.6667, 0.4781], ["Ga", 0.3333, 0.1667, 0.4781], ["Ga", 0.5, 0.5, 0.4781], ["Ga", 0.6667, 0.8333, 0.4781], ["Ga", 0.5, 0.0, 0.4781], ["Ga", 0.6667, 0.3333, 0.4781], ["Ga", 0.8333, 0.6667, 0.4781], ["Ga", 0.8333, 0.1667, 0.4781], ["N", 0.1667, 0.6667, 0.4647], ["N", 0.3333, 1.0, 0.4647], ["N", 0.1667, 0.1667, 0.4647], ["N", 0.3333, 0.5, 0.4647], ["N", 0.5, 0.8333, 0.4647], ["N", 0.5, 0.3333, 0.4647], ["N", 0.6667, 0.6667, 0.4647], ["N", 0.8333, 1.0, 0.4647], ["N", 0.6667, 0.1667, 0.4647], ["N", 0.8333, 0.5, 0.4647], ["N", 0.0, 0.8333, 0.4647], ["N", 1.0, 0.3333, 0.4647], ["Ga", 0.1667, 0.6667, 0.4238], ["Ga", 0.3333, 1.0, 0.4238], ["Ga", 0.1667, 0.1667, 0.4238], ["Ga", 0.3333, 0.5, 0.4238], ["Ga", 0.5, 0.8333, 0.4238], ["Ga", 0.5, 0.3333, 0.4238], ["Ga", 0.6667, 0.6667, 0.4238], ["Ga", 0.8333, 1.0, 0.4238], ["Ga", 0.6667, 0.1667, 0.4238], ["Ga", 0.8333, 0.5, 0.4238], ["Ga", 0.0, 0.8333, 0.4238], ["Ga", 1.0, 0.3333, 0.4238], ["N", 0.0, 0.5, 0.4104], ["N", 0.1667, 0.8333, 0.4104], ["N", 0.0, 0.0, 0.4104], ["N", 0.1667, 0.3333, 0.4104], ["N", 0.3333, 0.6667, 0.4104], ["N", 0.3333, 0.1667, 0.4104], ["N", 0.5, 0.5, 0.4104], ["N", 0.6667, 0.8333, 0.4104], ["N", 0.5, 0.0, 0.4104], ["N", 0.6667, 0.3333, 0.4104], ["N", 0.8333, 0.6667, 0.4104], ["N", 0.8333, 0.1667, 0.4104], ["Ga", 0.0, 0.5, 0.3695], ["Ga", 0.1667, 0.8333, 0.3695], ["Ga", 0.0, 0.0, 0.3695], ["Ga", 0.1667, 0.3333, 0.3695], ["Ga", 0.3333, 0.6667, 0.3695], ["Ga", 0.3333, 0.1667, 0.3695], ["Ga", 0.5, 0.5, 0.3695], ["Ga", 0.6667, 0.8333, 0.3695], ["Ga", 0.5, 0.0, 0.3695], ["Ga", 0.6667, 0.3333, 0.3695], ["Ga", 0.8333, 0.6667, 0.3695], ["Ga", 0.8333, 0.1667, 0.3695], ["N", 0.1667, 0.6667, 0.3561], ["N", 0.3333, 1.0, 0.3561], ["N", 0.1667, 0.1667, 0.3561], ["N", 0.3333, 0.5, 0.3561], ["N", 0.5, 0.8333, 0.3561], ["N", 0.5, 0.3333, 0.3561], ["N", 0.6667, 0.6667, 0.3561], ["N", 0.8333, 1.0, 0.3561], ["N", 0.6667, 0.1667, 0.3561], ["N", 0.8333, 0.5, 0.3561], ["N", 0.0, 0.8333, 0.3561], ["N", 1.0, 0.3333, 0.3561], ["H", 0.3333, 1.0, 0.3347], ["H", 0.1667, 0.1667, 0.3347], ["H", 0.3333, 0.5, 0.3347], ["H", 0.5, 0.8333, 0.3347], ["H", 0.6667, 0.6667, 0.3347], ["H", 0.6667, 0.1667, 0.3347], ["H", 0.8333, 0.5, 0.3347], ["H", 0.0, 0.8333, 0.3347], ["H", 1.0, 0.3333, 0.3347], ["Ga", 0.9944, 0.4996, 0.9971], ["Ga", 0.167, 0.838, 0.9993], ["Ga", 0.0013, 0.002, 0.0004], ["Ga", 0.1677, 0.3346, 0.0002], ["Ga", 0.3354, 0.6654, 0.0003], ["Ga", 0.3341, 0.1689, 0.0009], ["Ga", 0.5005, 0.5005, 0.0026], ["Ga", 0.6671, 0.8341, 0.0004], ["Ga", 0.5002, 0.0002, 0.0001], ["Ga", 0.6684, 0.3356, 0.0012], ["Ga", 0.8349, 0.6686, 0.0006], ["Ga", 0.8323, 0.1659, 0.0011], ["N", 0.165, 0.6669, 0.0107], ["N", 0.335, 0.0015, 0.0134], ["N", 0.1684, 0.1702, 0.014], ["N", 0.3324, 0.5003, 0.0149], ["N", 0.4982, 0.8323, 0.0139], ["N", 0.5006, 0.3329, 0.014], ["N", 0.6679, 0.6685, 0.0135], ["N", 0.8358, 0.001, 0.0141], ["N", 0.6663, 0.1682, 0.0139], ["N", 0.8351, 0.5011, 0.0143], ["N", 0.0011, 0.8348, 0.0137], ["N", 0.9999, 0.3363, 0.0119], ["Ga", 0.1659, 0.6665, 0.0531], ["Ga", 0.3338, 0.0, 0.0541], ["Ga", 0.1668, 0.1673, 0.0544], ["Ga", 0.3328, 0.5, 0.0549], ["Ga", 0.4996, 0.8331, 0.0543], ["Ga", 0.5, 0.3327, 0.0547], ["Ga", 0.6674, 0.6675, 0.0544], ["Ga", 0.834, 0.0, 0.0544], ["Ga", 0.6663, 0.1668, 0.0544], ["Ga", 0.8341, 0.5003, 0.0544], ["Ga", 0.0002, 0.8336, 0.0542], ["Ga", 0.0001, 0.3344, 0.0536], ["N", 0.0, 0.5, 0.0677], ["N", 0.1667, 0.8333, 0.0677], ["N", 0.0, 0.0, 0.0677], ["N", 0.1667, 0.3333, 0.0677], ["N", 0.3333, 0.6667, 0.0677], ["N", 0.3333, 0.1667, 0.0677], ["N", 0.5, 0.5, 0.0677], ["N", 0.6667, 0.8333, 0.0677], ["N", 0.5, 0.0, 0.0677], ["N", 0.6667, 0.3333, 0.0677], ["N", 0.8333, 0.6667, 0.0677], ["N", 0.8333, 0.1667, 0.0677], ["Ga", 0.0, 0.5, 0.1086], ["Ga", 0.1667, 0.8333, 0.1086], ["Ga", 0.0, 0.0, 0.1086], ["Ga", 0.1667, 0.3333, 0.1086], ["Ga", 0.3333, 0.6667, 0.1086], ["Ga", 0.3333, 0.1667, 0.1086], ["Ga", 0.5, 0.5, 0.1086], ["Ga", 0.6667, 0.8333, 0.1086], ["Ga", 0.5, 0.0, 0.1086], ["Ga", 0.6667, 0.3333, 0.1086], ["Ga", 0.8333, 0.6667, 0.1086], ["Ga", 0.8333, 0.1667, 0.1086], ["N", 0.1667, 0.6667, 0.122], ["N", 0.3333, 1.0, 0.122], ["N", 0.1667, 0.1667, 0.122], ["N", 0.3333, 0.5, 0.122], ["N", 0.5, 0.8333, 0.122], ["N", 0.5, 0.3333, 0.122], ["N", 0.6667, 0.6667, 0.122], ["N", 0.8333, 1.0, 0.122], ["N", 0.6667, 0.1667, 0.122], ["N", 0.8333, 0.5, 0.122], ["N", 0.0, 0.8333, 0.122], ["N", 1.0, 0.3333, 0.122], ["Ga", 0.1667, 0.6667, 0.1629], ["Ga", 0.3333, 1.0, 0.1629], ["Ga", 0.1667, 0.1667, 0.1629], ["Ga", 0.3333, 0.5, 0.1629], ["Ga", 0.5, 0.8333, 0.1629], ["Ga", 0.5, 0.3333, 0.1629], ["Ga", 0.6667, 0.6667, 0.1629], ["Ga", 0.8333, 1.0, 0.1629], ["Ga", 0.6667, 0.1667, 0.1629], ["Ga", 0.8333, 0.5, 0.1629], ["Ga", 0.0, 0.8333, 0.1629], ["Ga", 1.0, 0.3333, 0.1629], ["N", 0.0, 0.5, 0.1763], ["N", 0.1667, 0.8333, 0.1763], ["N", 0.0, 0.0, 0.1763], ["N", 0.1667, 0.3333, 0.1763], ["N", 0.3333, 0.6667, 0.1763], ["N", 0.3333, 0.1667, 0.1763], ["N", 0.5, 0.5, 0.1763], ["N", 0.6667, 0.8333, 0.1763], ["N", 0.5, 0.0, 0.1763], ["N", 0.6667, 0.3333, 0.1763], ["N", 0.8333, 0.6667, 0.1763], ["N", 0.8333, 0.1667, 0.1763], ["Ga", 0.0, 0.5, 0.2172], ["Ga", 0.1667, 0.8333, 0.2172], ["Ga", 0.0, 0.0, 0.2172], ["Ga", 0.1667, 0.3333, 0.2172], ["Ga", 0.3333, 0.6667, 0.2172], ["Ga", 0.3333, 0.1667, 0.2172], ["Ga", 0.5, 0.5, 0.2172], ["Ga", 0.6667, 0.8333, 0.2172], ["Ga", 0.5, 0.0, 0.2172], ["Ga", 0.6667, 0.3333, 0.2172], ["Ga", 0.8333, 0.6667, 0.2172], ["Ga", 0.8333, 0.1667, 0.2172], ["N", 0.1667, 0.6667, 0.2306], ["N", 0.3333, 1.0, 0.2306], ["N", 0.1667, 0.1667, 0.2306], ["N", 0.3333, 0.5, 0.2306], ["N", 0.5, 0.8333, 0.2306], ["N", 0.5, 0.3333, 0.2306], ["N", 0.6667, 0.6667, 0.2306], ["N", 0.8333, 1.0, 0.2306], ["N", 0.6667, 0.1667, 0.2306], ["N", 0.8333, 0.5, 0.2306], ["N", 0.0, 0.8333, 0.2306], ["N", 1.0, 0.3333, 0.2306], ["H", 0.3333, 1.0, 0.2519], ["H", 0.1667, 0.1667, 0.2519], ["H", 0.3333, 0.5, 0.2519], ["H", 0.5, 0.8333, 0.2519], ["H", 0.6667, 0.6667, 0.2519], ["H", 0.6667, 0.1667, 0.2519], ["H", 0.8333, 0.5, 0.2519], ["H", 0.0, 0.8333, 0.2519], ["H", 1.0, 0.3333, 0.2519], ["O", 0.932, 0.544, 0.8495], ["Si", 0.3877, 0.0242, 0.8138], ["O", 0.0413, 0.2215, 0.8363], ["Si", 0.3168, 0.6616, 0.6827], ["O", 0.4682, 0.4819, 0.9648], ["O", 0.9192, 0.3323, 0.6656], ["O", 0.5669, 0.7814, 0.8277], ["O", 0.833, 0.6915, 0.6246], ["O", 0.1825, 0.8758, 0.9607], ["O", 0.9927, 0.3217, 0.719], ["Si", 0.9539, 0.9343, 0.6974], ["O", 0.3341, 0.6327, 0.9614], ["O", 0.0753, 0.9353, 0.8644], ["O", 0.7839, 0.632, 0.7619], ["O", 0.1458, 0.2665, 0.9001], ["O", 0.2981, 0.9751, 0.663], ["Si", 0.1857, 0.9407, 0.7691], ["O", 0.8024, 0.4756, 0.654], ["O", 0.1185, 0.2976, 0.6261], ["O", 0.2057, 0.6387, 0.7068], ["O", 0.2223, 0.2244, 0.7926], ["Si", 0.8313, 0.5146, 0.7667], ["Si", 0.1749, 0.0158, 0.9506], ["O", 0.8084, 0.1415, 0.9629], ["Si", 0.7122, 0.8623, 0.8445], ["O", 0.4036, 0.0956, 0.8442], ["Si", 0.8179, 0.5096, 0.9489], ["La", 0.8623, 0.659, 0.8738], ["Si", 0.6665, 0.9973, 0.9521], ["La", 0.0337, 0.0162, 0.8225], ["O", 0.3364, 0.1732, 0.6242], ["O", 0.6736, 0.1933, 0.7039], ["Si", 0.9966, 0.2609, 0.7495], ["O", 0.1868, 0.3603, 0.9615], ["La", 0.6408, 0.1409, 0.7581], ["O", 0.3019, 0.9317, 0.8873], ["La", 0.8824, 0.4461, 0.707], ["O", 0.5556, 0.8866, 0.778], ["O", 0.9032, 0.0439, 0.689], ["O", 0.8143, 0.8, 0.8394], ["O", 0.9793, 0.5733, 0.7502], ["O", 0.5261, 0.2103, 0.6628], ["Si", 0.8649, 0.8477, 0.638], ["Si", 0.8635, 0.7974, 0.7563], ["O", 0.1607, 0.3703, 0.7618], ["O", 0.1189, 0.0097, 0.7042], ["O", 0.4493, 0.7943, 0.9077], ["O", 0.5259, 0.9985, 0.9621], ["La", 0.2096, 0.6264, 0.7555], ["O", 0.6184, 0.4503, 0.6158], ["O", 0.7297, 0.3775, 0.7491], ["O", 0.3951, 0.882, 0.8188], ["O", 0.0162, 0.5153, 0.6228], ["O", 0.6694, 0.8609, 0.963], ["Si", 0.4662, 0.798, 0.8056], ["La", 0.2382, 0.7247, 0.9241], ["O", 0.7778, 0.2793, 0.6169], ["Si", 0.8842, 0.3985, 0.6394], ["O", 0.0772, 0.5017, 0.8083], ["O", 0.0287, 0.1295, 0.7492], ["O", 0.797, 0.0254, 0.834], ["La", 0.9617, 0.2627, 0.9202], ["Si", 0.4471, 0.0642, 0.8745], ["O", 0.6334, 0.5922, 0.6629], ["O", 0.5299, 0.6807, 0.7423], ["O", 0.868, 0.2011, 0.8783], ["Si", 0.1952, 0.2258, 0.7593], ["O", 0.8365, 0.6503, 0.963], ["Si", 0.7114, 0.5448, 0.6423], ["O", 0.301, 0.2088, 0.6789], ["La", 0.1069, 0.2841, 0.6719], ["La", 0.6663, 0.9884, 0.6834], ["O", 0.014, 0.873, 0.7727], ["Si", 0.3371, 0.4917, 0.9515], ["Si", 0.5885, 0.9135, 0.894], ["O", 0.9031, 0.8311, 0.6699], ["O", 0.2472, 0.8512, 0.7571], ["Si", 0.273, 0.14, 0.7139], ["O", 0.1777, 0.0299, 0.9171], ["O", 0.8321, 0.4874, 0.7995], ["O", 0.6777, 0.8541, 0.8777], ["O", 0.874, 0.8232, 0.7227], ["O", 0.9558, 0.4928, 0.9575], ["O", 0.3131, 0.4759, 0.8636], ["O", 0.4977, 0.1973, 0.8942], ["Si", 0.5613, 0.2423, 0.6961], ["O", 0.4949, 0.1269, 0.7917], ["O", 0.1564, 0.502, 0.9064], ["Si", 0.1491, 0.9207, 0.8917], ["O", 0.0393, 0.0154, 0.963], ["O", 0.6917, 0.0177, 0.9187], ["O", 0.8413, 0.2891, 0.8288], ["O", 0.7249, 0.8564, 0.6289], ["O", 0.3561, 0.6463, 0.7947], ["O", 0.4836, 0.7669, 0.6886], ["Si", 0.2461, 0.4304, 0.8937], ["Si", 0.2981, 0.8635, 0.6407], ["O", 0.2353, 0.0854, 0.7511], ["O", 0.4214, 0.1378, 0.7148], ["O", 0.322, 0.1549, 0.9616], ["O", 0.2871, 0.2871, 0.7281], ["O", 0.6224, 0.4042, 0.7022], ["O", 0.3066, 0.5087, 0.6781], ["O", 0.557, 0.0084, 0.8722], ["O", 0.9982, 0.9758, 0.6239], ["O", 0.8698, 0.2299, 0.7692], ["O", 0.6668, 0.9587, 0.7304], ["La", 0.2366, 0.4267, 0.8179], ["O", 0.6779, 0.3685, 0.9628], ["Si", 0.8857, 0.1903, 0.8457], ["Si", 0.9273, 0.4571, 0.8216], ["Si", 0.6269, 0.8363, 0.7533], ["O", 0.3732, 0.4791, 0.9186], ["O", 0.0553, 0.7618, 0.9033], ["O", 0.4509, 0.944, 0.6246], ["Si", 0.3597, 0.1399, 0.6554], ["La", 0.5068, 0.5378, 0.7041], ["O", 0.1655, 0.8207, 0.6212], ["La", 0.5018, 0.3322, 0.9277], ["O", 0.7693, 0.8577, 0.7691], ["O", 0.7665, 0.498, 0.9167], ["O", 0.2821, 0.7229, 0.6545], ["O", 0.2258, 0.9749, 0.8028]]}, "definitions": "The barrier for holes is the channel's valence edge less the insulator's, and that for electrons is the insulator's conduction edge less the channel's. By our own rule, the glass's valence edge passes over one filled level for every 20 anions, which in oxides usually puts it 0.2 to 0.7 eV under the highest, and with nitrogen can put it further. Its conduction edge passes over up to as many empty levels that are spread over fewer than ten atoms.", "run_times": ["r²SCAN and HSE06 on the channel's crystal (4 atoms): 11 s on 16 vCPUs (Intel Xeon).", "melt, quench and vibrations of the glass with PET-MAD, 6 runs (114 atoms): 1,766 to 1,977 s each on 4 vCPUs (AMD EPYC).", "r²SCAN relaxation of the glass in the DFT code, 6 runs (114 atoms): 134 to 541 s each on 16 vCPUs (AMD EPYC, Intel Xeon).", "levels of the glass in the DFT code, once with HSE06 and twice with dielectric-dependent PBE0, 6 runs (114 atoms): 305 to 503 s each on 16 vCPUs (AMD EPYC, Intel Xeon).", "melt and quench of the insulator on the channel with PET-MAD, 10 runs (291 atoms): 707 to 1,749 s each on 16 vCPUs (AMD EPYC, Intel Xeon).", "r²SCAN relaxation of the stack in the DFT code, 10 runs (381 atoms): 440 to 831 s each on 16 vCPUs (AMD EPYC, Intel Xeon)."]}